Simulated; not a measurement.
{"formula": "Zr6NbRh2", "space_group": "C2/m", "property": "Bader charges", "method": {"name": "r²SCAN, with Bader's analysis of the density", "program": "our DFT code", "known_error": "In our tests on over 100 crystals, our DFT code's and VASP's mean charges of an element differed by 0.01 e in the median, and by about 0.3 e at most, in perchlorates, where our DFT code's match a calculation with all the electrons."}, "notes": ["Sites are numbered by element in the order of the structure's list, and are given only where an element's atoms differ by 0.05 e or more.", "A Bader charge is not an oxidation state: in a salt it's usually smaller, and in an alloy it also counts how the atoms share the space.", "Our own script averages the atoms' charges, and gives any maximum of the density on a bond between two like atoms of a non-metal or metalloid to those atoms.", "Electrons between the atoms, as in an electride, count as an atom's unless the density has a maximum there."], "structure": {"cell": {"a": 10.553, "b": 4.716, "c": 8.782, "beta": 124.63}, "sites": [["Zr", "4i", 0.0315, 0, 0.353], ["Zr", "4i", 0.3285, 0, 0.1342], ["Zr", "4i", 0.3352, 0, 0.7794], ["Nb", "2a", 0, 0, 0], ["Rh", "4i", 0.3249, 0, 0.4419]], "relaxed_in": "r²SCAN", "starting_structure": "a calculated one from the Alexandria database"}, "values": {"mean_charges_e": {"Zr": 0.78, "Nb": -1.11, "Rh": -1.79}, "charges_of_unlike_sites_e": {"Zr1": 0.89, "Zr2": 0.57, "Zr3": 0.88}, "mean_basin_volumes_Å3": {"Zr": 17.8, "Nb": 24.7, "Rh": 24.1}}, "ground_state": {"method": "r²SCAN", "program": "our DFT code", "energy_above_hull_meV_per_atom": 82, "magnetic_order": "none"}, "run_times": {"this_property": ["Our DFT code, r²SCAN single point with Bader charges (9 atoms, 576 k-points): 21 s on 16 vCPUs (AMD EPYC)."]}}